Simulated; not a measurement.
{"formula": "LaYScZn", "space_group": "P4mm", "property": "a calculation that gave no result", "of": {"calculation": "the spins' linear response", "settings": {"transition": "Néel", "functional": "r2SCAN"}}, "method": {"name": "the spins' linear response, for the crystal as relaxed in r²SCAN", "program": "dft"}, "caution": "The crystal's structure or ground state is in some doubt; see the notes after the results.", "structure": {"cell": {"a": 3.545, "c": 8.474}, "sites": [["La", "1a", 0, 0, 0], ["Y", "1b", 0.5, 0.5, 0.3173], ["Sc", "1b", 0.5, 0.5, 0.7096], ["Zn", "1a", 0, 0, 0.5358]], "relaxed_in": "r²SCAN", "starting_structure": "a calculated one from the Alexandria database"}, "ground_state": {"method": "r²SCAN", "program": "dft", "energy_above_hull_meV_per_atom": 53, "magnetic_order": "antiferromagnetic"}, "notes_on_the_results": {"notes": ["The calculation in r²SCAN gave no ordering temperature. The response couldn't be completed, as happens where a moment dies on the finer mesh or the state is unstable, so there are no values.", "The remaining notes are on the crystal's structure and ground state.", "DFT often gives a metal weak moments that the real one lacks, so this one's may not be real."]}, "run_times": {"this_calculation": ["r²SCAN single point (8 atoms, 64 k-points, spin-polarised, light settings): 14 s on 4 vCPUs (AMD EPYC).", "r²SCAN single point with exchange couplings, stopped by an error (8 atoms, 400 k-points, spin-polarised): 1.9 min on 16 vCPUs (AMD EPYC).", "Together these used 32 vCPU-minutes."]}}